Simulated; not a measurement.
{"formula": "C13H13Br3O3", "space_group": "P-1", "property": "relaxed structure and formation energy", "method": {"name": "r²SCAN+rVV10", "program": "dft", "known_error": "On molecular and organic crystals with hydrogen in our tests, none with a Hubbard U, it put 14 formation energies 0.1 eV per atom below their measured enthalpies, and made volumes 5% too small, on average. Its competing phases and elements may have used any of our builds. Put on one zero, their energies agreed within 0.13 meV per atom in nine of ten, but about one magnetic run in fifty ended in another state."}, "notes": ["The hull is built from a list of measured and predicted phases of these elements, in the same method. Most of those were relaxed by a learned potential and then loosely by DFT, which in a few left the potential's cell as it was.", "The formation energy leaves out zero-point energy, which matters with so much hydrogen.", "The cohesive energy is relative to free atoms, and not to free molecules.", "An organic compound can lie far above the hull and still keep, since its bonds change only over high barriers.", "The groups are judged by their atoms' distances, and leave out bonds to metals.", "A label such as C1 counts that element's sites, in the structure's order.", "The formation energy is relative to graphite, H₂ molecules, O₂ molecules and solid Br₂.", "Our list of phases has no other structure of this formula, so none was compared.", "In a crystal of molecules, the gap in r²SCAN+rVV10 was typically 35 to 45% narrower than by G₀W₀ in our tests."], "values": {"formation_energy_eV_per_atom": -0.153, "energy_above_hull_meV_per_atom": 275, "cohesive_energy_eV_per_atom": 4.64, "band_gap_eV": 3.21, "gap_is_direct": true, "least_direct_gap_eV": 3.21, "density_g_per_cm3": 2.19, "volume_Å3_per_atom": 10.83, "magnetic_order": "none", "covalent_groups_of_non_metals_per_formula_unit": {"C13H13Br3O3": 1}, "dimensions_of_bonding": 0, "is_polar": false, "nearest_neighbours_Å": {"C–H": 1.08, "C–O": 1.2, "C–C": 1.34, "C–Br": 1.94}, "neighbours": {"C1": "2 C at 1.52 and 1.54 Å (106° apart) and 2 Br at 1.94 and 1.98 Å", "C2 and C4": "1 H at 1.08 Å and 2 C (1 at 1.34 and 1 at 1.50 Å) (C–C–C 107 to 108°)", "C3": "1 O at 1.20 Å and 2 C at 1.51 and 1.54 Å", "C5, C7, C9 and C11": "1 H at 1.09 to 1.10 Å and 3 C at 1.50 to 1.56 Å", "C6": "3 H at 1.09 Å and 1 C at 1.51 Å", "C8 and C12": "2 H at 1.09 Å (110° apart), 1 O at 1.44 Å and 1 C at 1.51 Å (O–C–C 101 to 102°)", "C10": "3 C (1 at 1.50, 1 at 1.55 and 1 at 1.57 Å) and 1 Br at 1.94 Å", "C13": "2 O at 1.40 Å (108° apart) and 2 C at 1.56 and 1.57 Å", "H1, H2, H3, H4, H5, H6, H7, H8, H9, H10, H11, H12 and H13": "1 C at 1.08 to 1.10 Å", "O1": "1 C at 1.20 Å", "O2 and O3": "2 C at 1.40 to 1.44 Å (107 to 108° apart)", "Br1, Br2 and Br3": "1 C at 1.94 to 1.98 Å"}, "lowest_mixture_of_other_formulas": [{"formula": "(H3O)Br", "space_group": "R3m", "share_of_atoms": 0.469, "formation_energy_eV_per_atom": -0.827, "structure_is_from": "the Materials Project"}, {"formula": "C", "share_of_atoms": 0.375}, {"formula": "CH4", "space_group": "I-43m", "share_of_atoms": 0.156, "formation_energy_eV_per_atom": -0.258, "structure_is_from": "the Materials Project"}], "energy_above_that_mixture_meV_per_atom": 275}, "structure": {"cell": {"a": 6.622, "b": 9.395, "c": 12.315, "alpha": 98.76, "beta": 104.48, "gamma": 105.93}, "sites": [["C", "2i", 0.0197, 0.1978, 0.2184], ["C", "2i", 0.0297, 0.5958, 0.3203], ["C", "2i", 0.064, 0.3038, 0.336], ["C", "2i", 0.0465, 0.5966, 0.2142], ["C", "2i", 0.1083, 0.2999, 0.1442], ["C", "2i", 0.1723, 0.2253, 0.0461], ["C", "2i", 0.2459, 0.5954, 0.3964], ["C", "2i", 0.2286, 0.1647, 0.6122], ["C", "2i", 0.2682, 0.4372, 0.3535], ["C", "2i", 0.2743, 0.5952, 0.2179], ["C", "2i", 0.2942, 0.4377, 0.2313], ["C", "2i", 0.3546, 0.0599, 0.5846], ["C", "2i", 0.4082, 0.6938, 0.3433], ["H", "2i", 0.0289, 0.6607, 0.8931], ["H", "2i", 0.0803, 0.4093, 0.8628], ["H", "2i", 0.0322, 0.1322, -0.0143], ["H", "2i", 0.1148, 0.4114, 0.6523], ["H", "2i", 0.0737, 0.1457, 0.5461], ["H", "2i", 0.2017, 0.1649, 0.6963], ["H", "2i", 0.2293, 0.3091, -0.0012], ["H", "2i", 0.2784, 0.6319, 0.4891], ["H", "2i", 0.3061, 0.1811, 0.0783], ["H", "2i", 0.32, 0.9584, 0.6186], ["H", "2i", 0.3306, 0.0281, 0.4921], ["H", "2i", 0.4088, 0.4206, 0.4123], ["H", "2i", 0.4568, 0.4344, 0.2294], ["O", "2i", 0.0467, 0.7153, 0.6002], ["O", "2i", 0.3775, 0.3105, 0.6148], ["O", "2i", 0.4201, 0.8466, 0.3559], ["Br", "2i", 0.1966, 0.0642, 0.2616], ["Br", "2i", 0.288, 0.9243, 0.8518], ["Br", "2i", 0.3782, 0.6649, 0.0948]], "relaxed_in": "r²SCAN+rVV10", "before_relaxation": {"source": "a measured one from the Crystallography Open Database", "space_group": "P-1", "cell": {"a": 6.616, "b": 9.633, "c": 12.692, "alpha": 98.27, "beta": 104.84, "gamma": 106.74}, "sites": [["C", "2i", 0.0133, 0.1976, 0.2154], ["C", "2i", 0.0156, 0.5876, 0.3109], ["C", "2i", 0.0418, 0.299, 0.3265], ["C", "2i", 0.0417, 0.5908, 0.2124], ["C", "2i", 0.1054, 0.3019, 0.1466], ["C", "2i", 0.1783, 0.2359, 0.0538], ["C", "2i", 0.225, 0.5853, 0.3897], ["C", "2i", 0.2374, 0.1725, 0.6005], ["C", "2i", 0.2492, 0.4333, 0.3501], ["C", "2i", 0.2709, 0.5921, 0.2216], ["C", "2i", 0.2857, 0.4378, 0.2341], ["C", "2i", 0.3676, 0.073, 0.5897], ["C", "2i", 0.3952, 0.6858, 0.3442], ["H", "2i", 0.017, 0.669, 0.884], ["H", "2i", 0.054, 0.408, 0.855], ["H", "2i", 0.056, 0.151, 0.003], ["H", "2i", 0.109, 0.434, 0.672], ["H", "2i", 0.115, 0.1472, 0.538], ["H", "2i", 0.191, 0.1688, 0.663], ["H", "2i", 0.224, 0.31, 0.013], ["H", "2i", 0.245, 0.607, 0.466], ["H", "2i", 0.302, 0.204, 0.0857], ["H", "2i", 0.33, 0.996, 0.6261], ["H", "2i", 0.3413, 0.031, 0.514], ["H", "2i", 0.368, 0.423, 0.402], ["H", "2i", 0.433, 0.436, 0.24], ["O", "2i", 0.0794, 0.7238, 0.6179], ["O", "2i", 0.3907, 0.3176, 0.611], ["O", "2i", 0.4063, 0.8349, 0.3589], ["Br", "2i", 0.1908, 0.0727, 0.2593], ["Br", "2i", 0.2893, 0.9291, 0.8602], ["Br", "2i", 0.3888, 0.664, 0.1081]]}}, "measured": ["Measured at 293 K: a = 6.616 Å, b = 9.633 Å, c = 12.692 Å, α = 98.27°, β = 104.84° and γ = 106.74° (Gable et al., Acta Crystallographica C, 1997; COD 2006896). The relaxed volume is 4.8% smaller. In the measured cell, the relaxed fractional coordinates put every atom but H within 0.26 Å of its measured place, and every H within 0.42 Å. A measured place of H is often rough, above all where it was found with X-rays, which hardly see H and put it too near the atom that it is bonded to."], "notes_on_the_results": {"notes": ["DFT reaches this structure both by itself and after a learned potential has taken the relaxation's first steps. No distortion of lower symmetry was looked for, except any that an order of spins or orbitals brings, so the crystal may be unstable against one.", "The strongest bonds, judged by their lengths, form separate C₁₃H₁₃O₃Br₃ groups, and the shortest contact between those is H–H at 2.20 Å. Between atoms other than H it is O–Br at 3.04 Å.", "No moments survive from a start with parallel spins.", "The band gap is direct, at the zone-boundary point k = (−0.5, 0.5, 0.5). Here k is in the reciprocal axes of the conventional cell."]}, "run_times": {"relaxation_and_ground_state": ["The learned potential PET-MAD, first guess at the structure, which DFT may not use (64 atoms): 39 s on 4 vCPUs (Intel Xeon).", "r²SCAN+rVV10 single point, 2 runs (64 atoms, 18 k-points, spin-polarised): 15 to 17 s each on 16 vCPUs (AMD EPYC).", "r²SCAN+rVV10 relaxation, 4 runs (64 atoms): from 25 s (72 k-points, 2 steps) to 45 s (18 k-points, 13 steps) on 16 vCPUs (AMD EPYC), summing to 2.1 min.", "r²SCAN+rVV10 single point with band energies, 2 runs (64 atoms, 18 k-points): 23 s (bands at 46 k-points) and 29 s (bands at 76 k-points) on 16 vCPUs (AMD EPYC).", "Together these used 59 vCPU-minutes."]}}